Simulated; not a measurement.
{"formula": "La4ZnGa2", "space_group": "R-3m", "property": "optical response and colour of a metal", "method": {"name": "r²SCAN", "program": "dft", "known_error": "In our tests on 21 metals, its reflectance near 633 nm missed the measured one by 4 percentage points in the median, but by 19 to 28 in copper, TiN and AuAl₂, and in an earlier test by 38 in VN."}, "notes": ["The spectrum is that of independent particles, without local fields or spin–orbit coupling. The free electrons' damping isn't calculated, but taken as 0.1 eV. The transitions between bands are smeared by 0.1 eV, and their lifetimes, which would smooth peaks and dips, are left out.", "A reflectance is a flat surface's at normal incidence, and the colour is that of its mirror reflection in daylight. They and ε are means over polarisations. The film is free-standing and has that mean ε, and the sunlight is AM1.5G. The sphere is far smaller than the wavelength, and a value for a range is a mean over photon energy. The dip is the lowest clear local minimum from 390 to 750 nm, and its place is only rough.", "r²SCAN misplaces the f levels of La, so the transitions from or to them are unreliable.", "The lowest plasmon is taken as the first energy at which ε₁ rises through zero with an ε₂ under 2, or under 5 if that zero is sharp. The strongest peak of energy loss can lie far higher. Over 8 eV ε₁ often grazes zero, so the plasmon can be many eV wide, and another zero could have counted. Its energy hasn't been tested against measurement."], "structure": {"cell": {"a": 5.281, "c": 25.559}, "sites": [["La", "6c", 0, 0, 0.1273], ["La", "6c", 0, 0, 0.3784], ["Zn", "3a", 0, 0, 0], ["Ga", "6c", 0, 0, 0.2513]], "relaxed_in": "r²SCAN", "starting_structure": "a calculated one from the Alexandria database"}, "values": {"unscreened_plasma_energy_of_free_electrons_eV": 2.51, "polarisation_of_plasmon_and_onset": "none, as they are those of the mean ε", "lowest_plasmon_eV": 11.7, "interband_onset_eV": null, "reflectance_percent": {"450 nm": 61, "550 nm": 52, "633 nm": 56, "650 nm": 57}, "permittivity_at_633_nm": {"ε1": -3.1, "ε2": 19}, "dip_in_reflectance": {"wavelength_nm": 540, "reflectance_percent": 52}, "interband_ε2": {"0.5 eV": 61, "0.75 eV": 37, "1 eV": 35, "1.25 eV": 41, "1.5 eV": 26, "2 eV": 18, "3 eV": 12, "5 eV": 5.2}, "plasmonic_quality_−ε1/ε2_at_633_nm": 0.16, "colour_CIELAB": {"L*": 78, "a*": 4, "b*": -6, "C*": 7}, "sunlight_absorbed_by_an_opaque_piece_percent": 41, "daylight_through_a_10_nm_film_percent": 24, "width_of_hyperbolic_range_eV": 0.0, "absorption_of_a_small_sphere_in_water_um2_per_um3": {"400 to 700 nm": 16, "700 to 1350 nm": 4.6}, "mean_interband_ε2_from_800_to_2500_nm": 38}, "ground_state": {"method": "r²SCAN", "program": "dft", "energy_above_hull_meV_per_atom": 66, "magnetic_order": "none"}, "notes_on_the_results": {"notes": ["The free electrons' plasma energy is 2.51 eV (2.5 across c and 2.6 along c). The mean ε₁ first rises through zero at 0.66 eV, but with an ε₂ of 45 that is too damped to count as a plasmon. The lowest zero that is sharp, or has little loss, is the plasmon at 11.70 eV.", "The mean ε₂ of the transitions between bands is already over 1 at 0.3 eV, the lowest energy that is looked at, so no onset is given. A clear window, in which it stays under 1 just above the plasmon, is looked for only where the plasmon lies under 5 eV.", "The absorption of a small sphere of it in water has no strong, clear peak between 0.5 and 5 eV, but rises to 94 μm² per μm³ by 5 eV. The sphere's plasmon needs ε₁ near −3.5 and a small ε₂.", "From 0.33 eV to 0.79 eV, ε₁ is negative for one polarisation and positive for another, and that is the widest of several such stretches. But to count as hyperbolic it has to be larger in size than ε₂ in both, and no such range is 0.05 eV wide. Within that stretch it comes nearest at 0.69 eV, where ε is 7.9 + 45i across c and −12 + 38i along c."]}, "run_times": {"this_property": ["r²SCAN single point with independent-particle optics (7 atoms, 320 k-points, 146 bands, k·p interpolation between the k-points): 95 s on 4 vCPUs (AMD EPYC)."]}}